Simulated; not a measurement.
{"formula": "InGa3N4", "space_group": "P3m1", "property": "point defect", "of": {"defect": "interstitial Ga"}, "method": {"name": "r²SCAN supercell at one k-point, searched from several starting structures in PBEsol, relaxed in VASP, given its energies by single points in our DFT code, corrected for its size, and set against HSE06's band edges", "program": "VASP 6.6.1 for the supercells' structures, with our DFT code for their energies, our DFT code for the band edges and the permittivity, and pydefect 0.10.1 for the correction", "known_error": "This sort of defect wasn't checked systematically, but donors' levels deeper than 0.1 eV were 0.4 eV from measured ones on average, and anion vacancies' 0.6 eV; formation energies were 0.5 eV off for Schottky and Frenkel pairs, nearly all in halides, and a like calculation of neutral oxygen vacancies was 0.8 eV off. All those tests but the oxygen vacancies' had VASP's energies for the supercells, and not our DFT code's. The cells weren't relaxed again in our DFT code, which would usually change the energies only slightly. A capture's relaxation and emission peak are more sensitive to that."}, "notes": ["Charges from +3 to +1 were calculated, in a supercell of 72 atoms whose images lie 9.8 Å apart. There, at one mean-value k-point, away from Γ, VASP relaxed eight defect structures with PBEsol, and then, with r²SCAN, the best at each charge that the defect held. A relaxation stops, often at its first step in the second functional, once it is predicted to gain under 4 meV more in the first or 8 meV in the second, and that gain is counted. One that runs out of steps may have up to 50 meV left. The size correction (after Kumagai and Oba) uses a static permittivity of 10.8 to 11.2 by axis."], "caution": "Some of these results are doubtful; see the notes after them.", "structure": {"cell": {"a": 3.267, "c": 10.718}, "sites": [["In", "1a", 0, 0, 0], ["Ga", "1a", 0, 0, 0.4997], ["Ga", "1b", "1/3", "2/3", 0.2605], ["Ga", "1b", "1/3", "2/3", 0.7387], ["N", "1a", 0, 0, 0.2031], ["N", "1a", 0, 0, 0.6814], ["N", "1b", "1/3", "2/3", 0.4422], ["N", "1b", "1/3", "2/3", 0.9181]], "relaxed_in": "r²SCAN", "starting_structure": "a calculated one from the Alexandria database"}, "values": {"host_band_gap_eV": 1.86, "stable_charges": [3, 1], "further_charges_may_be_stable": true, "transition_levels": [{"charges": "+3/+1", "above_valence_band_eV": 1.62, "below_conduction_band_eV": 0.24}], "formation_energy_with_fermi_level_at_valence_band_top_eV": {"+3": 1.76, "+2": 3.58, "+1": 4.99}, "formation_energy_with_fermi_level_in_mid_gap_eV": 4.54, "growth_for_these_energies": {"chemical_potentials_from_elements_at_0_K_eV": {"Ga": -1.11}, "in_equilibrium_with": ["the phases into which the crystal would decompose, in its place", "elemental In", "solid GaN from the Materials Project", "solid InN from the Materials Project"]}, "capture_of_a_carrier": {"charge_before": 1, "captures": "hole", "zero_phonon_line_eV": 1.41, "relaxation_energy_eV": 0.96, "mean_phonon_energy_meV": null, "huang_rhys_factor": null, "classical_barrier_to_nonradiative_capture_eV": null, "emission_peak_if_radiative_eV": null, "emission_width_at_300_K_eV": null}}, "ground_state": {"method": "r²SCAN", "program": "our DFT code", "energy_above_hull_meV_per_atom": 64, "magnetic_order": "none"}, "notes_on_the_results": {"notes": ["Aligned by the mean electrostatic potential, HSE06's valence-band top lies 0.54 eV below r²SCAN's, and its conduction-band bottom 0.26 eV above r²SCAN's, whose gap is 1.05 eV with the supercell's settings. Unless it is said below, a deep level stays put while those edges move, so its depth changes by that edge's shift.", "The formation energies and levels are from single points in our DFT code with r²SCAN, at the same k-point, on the structures that VASP relaxed: the perfect cell's and the defect's at charges of +3, +2 and +1. The elements' energies are our DFT code's too, as the chemical potentials are. The structures, the spins, the orbitals that decide which states count, the band masses and the relaxation that follows a capture are VASP's. So are r²SCAN's own gap and band edges above.", "The level (+3/+1) takes more than one electron at once (negative U), and there the charge +2 lies 0.21 eV higher.", "At a charge of +3, it has 3 N at 1.95 Å. At a charge of +1, it has 3 N at 2.04 Å.", "By these energies the crystal can't form from N₂ at 1000 K and 1 bar (−1.03 eV for N), so, of the growths that its competing phases allow, the one that needs the least of that gas is taken, whether or not it is the best. These energies put the crystal 64 meV per atom above its competing phases of other formulas, so it is taken as level with them, which narrows the chemical potentials' range or fixes them. From its element at 0 K, whatever else that would form, it costs 1.11 eV less.", "At a charge of +1 the defect can capture a hole from the valence-band top, which frees 1.41 eV. The atoms then rearrange, by 27.9 amu^½ Å in mass-weighted distance, and give 0.96 eV to phonons, so the emission peaks at 0.45 eV. Of that relaxation, 0.03 eV is the correction for the cell's size, mostly for the ions' polarisation beyond it. The motion and its forces are only those within the cell. An atom moves by 1.5 Å or more, so that distance is too long if a like site lies nearer. By the forces that set off that motion, the phonons' mean energy is 33 meV, and so the Huang–Rhys factor is 29. That makes the band 0.42 eV wide at half its height in the cold, and 0.56 eV at 300 K. The two states' parabolas cross 0.05 eV up, which is the classical barrier to capture without light. Any error in HSE06's gap passes into these energies. This capture is at the level (+2/+1), 1.41 eV above the valence-band top and 0.45 eV below the conduction-band bottom. That isn't among the levels above, since the state at a charge of +2 misses being stable by 0.21 eV where it comes nearest. In that state, with one unpaired electron, it has 3 N at 1.95 Å. One pair of parabolas doesn't describe so long a move, so the phonons' energy, the Huang–Rhys factor and the barrier can't be trusted. By these energies so much of what the capture frees goes to phonons that it would hardly give light, so its peak and width are only for information. In our tests in GaN, this method's emission peaks were 0.15 to 0.9 eV too low.", "No run was made at a negative charge, since the search stops where PBEsol shows no level of the defect's own for more electrons, so such a state isn't ruled out.", "No charge more negative than +1 was calculated. The defect may rearrange again to take more carriers, so which of those are stable isn't known.", "These numbers aren't settled, and are only for information. With the Fermi level at the valence-band top, the formation energy came out at 6.83 eV at a charge of 0. Counted from the valence-band top, the runs put the level (+1/0) at 1.84 eV.", "No growth is in equilibrium with so unstable a crystal. Its own atoms' chemical potentials are on average 0.06 eV higher than those that are used, and one element's may be many times that, which would shift the formation energies, but not the levels.", "The size correction reaches 2.1 eV, so the energy at a charge of +3 is less sure. Each charge's spin was chosen at a k-point that splits degenerate levels, and in PBEsol unless another came close there, so a higher one may be the true one. Only its likeliest places were calculated, so a lower one may have been missed. Only the nearest neighbours are listed, so longer bonds may be left out.", "The remaining notes are on the crystal's structure and ground state.", "At its size, the gap in r²SCAN is typically 20 to 40% too narrow, by our tests, and can be under half the real one."]}, "run_times": {"this_property": ["Our DFT code, r²SCAN single point (8 atoms, 144 k-points): 4 s on 4 vCPUs (AMD EPYC).", "Our DFT code, HSE06 single point (8 atoms, 192 k-points): 21 s on 16 vCPUs (AMD EPYC).", "Our DFT code, r²SCAN single point with band energies (8 atoms, 225 k-points, bands at 4 k-points): 5 s on 4 vCPUs (AMD EPYC).", "Our DFT code, r²SCAN DFPT Γ-point phonons, permittivity and Born charges with their ground state (8 atoms, 225 k-points, 972-point k-mesh for the density and further k-points of its own for the field's response): 68 s on 16 vCPUs (AMD EPYC).", "pydefect, finite-size charge corrections, 13 runs: 2 to 3 s each on 4 vCPUs (AMD EPYC), summing to 32 s.", "Our DFT code, r²SCAN single point, 4 runs (1 k-point): from 27 s (73 atoms, charged cell) to 52 s (73 atoms, spin-polarised, charged cell) on 4 vCPUs (Intel Xeon), summing to 2.3 min.", "Its runs, timed or not, include those on the perfect crystal, and any on an element, but not those behind its hull of competing phases."]}}